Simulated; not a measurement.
{"formula": "Cu4TiS4", "space_group": "I-42m", "property": "Seebeck coefficient against doping and temperature", "of": {"carriers": "electrons"}, "method": {"name": "Boltzmann equation at a constant relaxation time, on HSE06's bands with spin–orbit coupling, as our own script fitted them to its levels and r²SCAN's", "program": "The DFT code and BoltzTraP2 26.3.1"}, "notes": ["BoltzTraP2 interpolated the bands from 161 k-points that symmetry leaves distinct, and misses further points near the edges by about 1 meV.", "Each mass is that of one parabolic band with as many electrons and the same conductivity or Seebeck coefficient.", "The values without an axis are for grains of all orientations side by side.", "While one sign of carrier conducts, the coefficient depends on how the relaxation time changes with energy, and not on its length. The second set of values has scattering in proportion to the density of states, which in doped crystals missed measurements by more, nearly always falling short, and sometimes had the wrong sign.", "Doping only moves the Fermi level in the static crystal's bands, which is crude at 10²¹ per cm³. Phonon drag and polarons are left out, and whether the crystal can be so doped or so heated isn't calculated.", "The remaining notes are on the crystal's structure and ground state.", "r²SCAN puts Cu's and Ag's filled d levels too high, so such a compound's gap is typically 0.6 to 1.1 eV too narrow, and can close."], "caution": "Some of these results are doubtful; see the notes after them.", "values": {"net_doping_per_cm3": [1e+18, 1e+19, 1e+20, 1e+21], "seebeck_coefficient_microvolt_per_K": {"300 K": [-607, -409, -219, -64], "600 K": [-699, -501, -305, -132], "900 K": [-762, -563, -367, -184]}, "seebeck_coefficient_with_scattering_by_density_of_states_microvolt_per_K": {"300 K": [-543, -346, -163, -36], "600 K": [-640, -442, -247, -71], "900 K": [-694, -496, -299, -110]}, "seebeck_coefficient_by_axis_microvolt_per_K": {"a": {"300 K": [-603, -405, -214, -66], "600 K": [-700, -502, -306, -137], "900 K": [-766, -568, -371, -190]}, "c": {"300 K": [-612, -414, -224, -62], "600 K": [-699, -500, -304, -125], "900 K": [-757, -558, -361, -177]}}, "conductivity_over_relaxation_time_1e18_per_ohm_m_s": {"300 K": [0.025, 0.25, 2.4, 17], "600 K": [0.019, 0.19, 1.8, 15], "900 K": [0.014, 0.14, 1.4, 12]}, "conductivity_over_relaxation_time_by_axis_1e18_per_ohm_m_s": {"a": {"300 K": [0.021, 0.21, 1.9, 14], "600 K": [0.015, 0.15, 1.5, 12], "900 K": [0.012, 0.12, 1.1, 10]}, "c": {"300 K": [0.034, 0.34, 3.3, 25], "600 K": [0.026, 0.26, 2.5, 21], "900 K": [0.02, 0.2, 1.9, 16]}}, "fermi_level_above_the_conduction_band_bottom_eV": {"300 K": [-0.12, -0.06, 0.01, 0.12], "600 K": [-0.3, -0.18, -0.06, 0.1], "900 K": [-0.51, -0.33, -0.15, 0.05]}, "conductivity_mass_in_electron_masses": {"300 K": [1.1, 1.1, 1.2, 1.6], "600 K": [1.5, 1.5, 1.5, 1.9], "900 K": [2.0, 2.0, 2.0, 2.3]}, "seebeck_mass_in_electron_masses": {"300 K": [2.4, 2.4, 2.4, 2.2], "600 K": [2.5, 2.5, 2.5, 2.5], "900 K": [2.7, 2.7, 2.7, 2.8]}, "highest_power_factor_over_relaxation_time_1e10_W_per_m_K2_s": {"300 K": 13, "600 K": 27, "900 K": 41}, "doping_at_that_power_factor_per_cm3": {"300 K": 2e+20, "600 K": 6e+20, "900 K": 1e+21}, "seebeck_coefficient_at_that_power_factor_microvolt_per_K": {"300 K": -158, "600 K": -162, "900 K": -184}, "gap_of_these_bands_eV": 2.38}, "structure": {"cell": {"a": 5.414, "c": 10.552}, "sites": [["Cu", "4c", 0, 0.5, 0], ["Cu", "4e", 0, 0, 0.2585], ["Ti", "2a", 0, 0, 0], ["S", "8i", 0.2442, 0.2442, 0.1253]], "relaxed_in": "r²SCAN", "starting_structure": "a calculated one from the Materials Project"}, "ground_state": {"method": "r²SCAN", "program": "dft", "energy_above_hull_meV_per_atom": 0, "magnetic_order": "none"}, "notes_on_the_results": {"notes": ["The bands are r²SCAN's, corrected by a fit to HSE06's own levels at 36 k-points. Near the edges the fit misses a point that is left out of it by about 5 meV, on average.", "The bands have a gap of 2.38 eV, against a gap of 1.58 eV in r²SCAN with spin–orbit coupling.", "Within 0.3 eV of their bottom, the conduction bands have minima at a point near k = (0.19, 0.19, 1) (4 valleys), at the zone-boundary point k = (0, 0, 1) (one valley, with one spin, 0.05 eV higher) and at a point near k = (0.21, 0, 1) (4 valleys, 0.19 eV higher). Here k is in the reciprocal axes of the conventional cell. Valleys with a barrier of under 15 meV between them count as one. Where the coupling parts the spins, a valley that is named for a point may lie beside it.", "The highest power factor is sought among the dopings of 10¹⁷ to 10²¹ per cm³ that give the coefficient the carriers' own sign, and leave the Fermi level within 0.5 eV of the gap. At 900 K it is still rising at one of those limits."], "on_the_method": {"known_error": "In our only tests with gaps over 1 eV in r²SCAN, on three oxides and TiCoSb, whose gaps reach 2.2 eV, it fell short of all 14 measured coefficients, typically by a third."}}, "run_times": {"this_property": ["r²SCAN+SOC single point with band energies, 4 runs (9 atoms, 75 k-points): from 16 s (bands at 30 k-points) to 31 s (bands at 69 k-points) on 16 vCPUs (AMD EPYC), summing to 88 s.", "r²SCAN+SOC single point with band energies, 3 runs (9 atoms, 75 k-points): from 20 s (bands at 6 k-points) to 34 s (bands at 15 k-points) on 4 vCPUs (AMD EPYC), summing to 75 s.", "Gaussian-process model of a hybrid's correction to the bands, 3 runs: 1 to 2 s each on 4 vCPUs (AMD EPYC), summing to 5 s.", "HSE06+SOC single point with band energies, 2 runs (9 atoms, 3×3×3 k-mesh, light settings): 2.2 min (bands at 12 k-points) and 3.6 min (bands at 18 k-points) on 16 vCPUs (AMD EPYC).", "BoltzTraP2, band interpolation and Boltzmann transport (9 atoms, 24 bands, 161 irreducible k-points): 9 s on 4 vCPUs (AMD EPYC).", "BoltzTraP2, band interpolation and search for valleys (9 atoms, 24 bands, 161 irreducible k-points): 4 s on 4 vCPUs (AMD EPYC).", "Together these used 2.0 vCPU-hours."]}}